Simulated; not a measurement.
{"formula": "Hf2CrNi", "space_group": "P4/mmm", "property": "optical response and colour of a metal", "method": {"name": "r²SCAN", "program": "dft", "known_error": "In our tests on 21 metals, its reflectance near 633 nm missed the measured one by 4 percentage points in the median, but by 19 to 28 in copper, TiN and AuAl₂, and in an earlier test by 38 in VN."}, "notes": ["The spectrum is that of independent particles, without local fields or spin–orbit coupling. The free electrons' damping isn't calculated, but taken as 0.1 eV. The transitions between bands are smeared by 0.1 eV, and their lifetimes, which would smooth peaks and dips, are left out.", "A reflectance is a flat surface's at normal incidence, and the colour is that of its mirror reflection in daylight. They and ε are means over polarisations. The film is free-standing and has that mean ε, and the sunlight is AM1.5G. The sphere is far smaller than the wavelength, and a value for a range is a mean over photon energy.", "These are the figures of the magnetic order that is given, and can change much with that order. The plasma energy and colour can be far off if the moments are false.", "The lowest plasmon is taken as the first energy at which ε₁ rises through zero with an ε₂ under 2, or under 5 if that zero is sharp. The strongest peak of energy loss can lie far higher. Over 8 eV ε₁ often grazes zero, so the plasmon can be many eV wide, and another zero could have counted. Its energy hasn't been tested against measurement.", "The remaining notes are on the crystal's structure and ground state.", "r²SCAN puts the magnetic metals Cr, Fe and Co too low in energy beside many of their compounds, so one that has been made can seem unstable, most of all where that element is among its competing phases.", "r²SCAN can give a metal moments that are too large, or that the real one lacks, and can choose the wrong order."], "structure": {"cell": {"a": 3.167, "c": 6.531}, "sites": [["Hf", "2g", 0, 0, 0.2549], ["Cr", "1c", 0.5, 0.5, 0], ["Ni", "1d", 0.5, 0.5, 0.5]], "relaxed_in": "r²SCAN", "starting_structure": "a calculated one from the Alexandria database"}, "values": {"unscreened_plasma_energy_of_free_electrons_eV": 4.56, "polarisation_of_plasmon_and_onset": "none, as they are those of the mean ε", "lowest_plasmon_eV": 18.31, "interband_onset_eV": null, "reflectance_percent": {"450 nm": 46, "550 nm": 48, "633 nm": 52, "650 nm": 51}, "permittivity_at_633_nm": {"ε1": 1.2, "ε2": 18}, "interband_ε2": {"0.5 eV": 51, "0.75 eV": 39, "1 eV": 32, "1.25 eV": 28, "1.5 eV": 27, "2 eV": 18, "3 eV": 15, "5 eV": 12}, "colour_CIELAB": {"L*": 75, "a*": 3, "b*": 3, "C*": 4}, "sunlight_absorbed_by_an_opaque_piece_percent": 43, "daylight_through_a_10_nm_film_percent": 28, "width_of_hyperbolic_range_eV": 0.0, "absorption_of_a_small_sphere_in_water_um2_per_um3": {"400 to 700 nm": 15, "700 to 1350 nm": 5.5}, "mean_interband_ε2_from_800_to_2500_nm": 34}, "ground_state": {"method": "r²SCAN", "program": "dft", "energy_above_hull_meV_per_atom": 120, "magnetic_order": "ferromagnetic"}, "notes_on_the_results": {"notes": ["The free electrons' plasma energy is 4.56 eV (4.5 across c and 4.6 along c). The mean ε₁ first rises through zero at 1.86 eV, but with an ε₂ of 17 that is too damped to count as a plasmon. The lowest zero that is sharp, or has little loss, is the plasmon at 18.31 eV.", "The mean ε₂ of the transitions between bands is already over 1 at 0.3 eV, the lowest energy that is looked at, so no onset is given. A clear window, in which it stays under 1 just above the plasmon, is looked for only where the plasmon lies under 5 eV.", "At 633 nm, by axis, ε is −1.2 + 18i across c and 6.1 + 18i along c. Depending on the polarisation, it reflects 53% across c and 48% along c, a contrast of 5 points.", "The absorption of a small sphere of it in water has no strong, clear peak between 0.5 and 5 eV, but rises to 45 μm² per μm³ by 5 eV. The sphere's plasmon needs ε₁ near −3.5 and a small ε₂.", "From 1.70 eV to 2.26 eV, ε₁ is negative for one polarisation and positive for another, and that is the widest of several such stretches. But to count as hyperbolic it has to be larger in size than ε₂ in both, and no such range is 0.05 eV wide. Within that stretch it comes nearest at 1.79 eV, where ε is −4.4 + 19i across c and 3.6 + 14i along c."]}, "run_times": {"this_property": ["r²SCAN single point with independent-particle optics (4 atoms, 3,600 k-points, 1,800-point k-mesh for the optics, 85 bands, k·p interpolation between the k-points, spin-polarised): 3.6 min on 4 vCPUs (Intel Xeon)."]}}